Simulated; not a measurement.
{"formula": "Mg2Ni3Al", "space_group": "P6_3/mmc", "property": "orbital make-up of the electronic states", "method": {"name": "r²SCAN, with Löwdin's projections of the states", "program": "our DFT code", "known_error": "In our tests on 61 crystals, our DFT code and VASP agreed within 0.05 eV on a centre and 1 point on a share nine times in ten, but another choice of orbitals often changes a share by 10 to 60% of itself, and typically moves a centre by 0.1 eV, or by 0.3 for an early metal's d and 0.7 for a metal's p."}, "notes": ["Our DFT code projects the states on free atoms' orbitals, made orthogonal by Löwdin's method, and our own script averages over energy, so counts and shares are approximate.", "A shell's centre is the mean energy of the middle 80% of its filled states, over all its element's atoms, and its marks are the means around their 10% and 90% points. Its count includes its share of the bonds, so a formally empty shell has one too.", "Energies are from the Fermi level, and states are counted down to −12 eV, or −17 for Al 3p. A shell may have gaps between its marks, so its centre is a mean and needn't be a level. Weight in a distant band can pull a mark far out, and the centre too.", "Densities of states are of both spins, and are converged to about 5%, except beside narrow peaks and in dips. Those at the Fermi level are averaged over about 0.1 eV, so beside a steep edge they take in its tail.", "The rest of the states lies in shells that aren't named, such as most elements' outer s, or in no orbital, as between the atoms. Most metals' empty p shells aren't projected on, so their neighbours' counts and shares take in part of that weight."], "structure": {"cell": {"a": 4.978, "c": 7.538}, "sites": [["Mg", "4f", "1/3", "2/3", 0.0662], ["Ni", "6h", 0.8274, 0.6548, 0.25], ["Al", "2a", 0, 0, 0]], "relaxed_in": "r²SCAN", "starting_structure": "a calculated one from the Open Quantum Materials Database"}, "values": {"filled_shells": {"Ni 3d": {"electrons_per_atom": 9.0, "centre_eV": -1.82, "lower_mark_eV": -3.2, "upper_mark_eV": -0.7}, "Al 3p": {"electrons_per_atom": 2.8, "centre_eV": -3.64, "lower_mark_eV": -6.1, "upper_mark_eV": -0.9}}, "states_at_the_fermi_level_per_eV_per_atom": 0.44, "mean_states_per_eV_per_atom_in_ranges_from_the_fermi_level": {"−1.5 to 0 eV": 1.34, "−0.3 to 0 eV": 0.51, "0 to 0.3 eV": 0.44, "0 to 1.5 eV": 0.36}, "shares_at_the_fermi_level_percent": {"Ni 3d": 54, "Al 3p": 13, "the rest": 33}, "states_at_the_fermi_level_per_eV_per_atom_of_its_element": {"Ni 3d": 0.47, "Al 3p": 0.34}}, "ground_state": {"method": "r²SCAN", "program": "our DFT code", "energy_above_hull_meV_per_atom": 0, "magnetic_order": "none"}, "notes_on_the_results": {"notes": ["Within 1.5 eV of the Fermi level the density of states, per eV and atom and averaged over about 0.1 eV, is highest (2.24) at −0.90 eV. It stays above half of that from −2.73 to −0.63 eV, which reaches beyond those 1.5 eV. Within 1.5 eV of the Fermi level it is lowest (0.23) at +1.10 eV."]}, "run_times": {"this_property": ["Our DFT code, r²SCAN single point with density of states (12 atoms, 320 k-points, 2,025-point k-mesh for the density of states): 12 s on 16 vCPUs (AMD EPYC)."]}}